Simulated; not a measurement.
{"formula": "AgSbF6", "space_group": "Ia-3", "property": "point defect", "of": {"defect": "interstitial Ag"}, "method": {"name": "HSE06 supercell at one k-point, with the atoms held where r²SCAN left them after a search in PBEsol, and corrected for its size", "program": "VASP 6.6.1, with our DFT code for the band gap and the permittivities, and pydefect 0.10.1 for the correction"}, "notes": ["Where Ag has a partly filled d or f shell, its levels are less sure, since its structures and spins come from semilocal functionals, and a hybrid too can misplace such a shell.", "Only its likeliest places were calculated, so a lower one may have been missed. Only the nearest neighbours are listed, so longer bonds may be left out.", "The remaining notes are on the crystal's structure and ground state.", "r²SCAN puts Cu's and Ag's filled d levels too high, so such a compound's gap is typically 1 to 2 eV too narrow, and can close.", "With spin–orbit coupling a gap in r²SCAN is usually too narrow, so it needn't be nearer the real one than the gap without."], "caution": "Some of these results are doubtful; see the notes after them.", "structure": {"cell": {"a": 9.72}, "sites": [["Ag", "8a", 0, 0, 0], ["Sb", "8b", 0.25, 0.25, 0.25], ["F", "48e", 0.1039, 0.1361, 0.3118]], "relaxed_in": "r²SCAN", "starting_structure": "a measured one from the Crystallography Open Database"}, "values": {"host_band_gap_eV": 3.73, "stable_charges": null, "transition_levels": [{"charges": "+1/-1", "above_valence_band_eV": null, "below_conduction_band_eV": null}]}, "ground_state": {"method": "r²SCAN", "program": "our DFT code", "energy_above_hull_meV_per_atom": 0, "magnetic_order": "none"}, "notes_on_the_results": {"notes": ["Charges from +3 to −1 were calculated, in a supercell of 64 atoms whose images lie 9.7 Å apart. There, at one mean-value k-point, away from Γ, VASP relaxed ten defect structures with PBEsol, and then, with r²SCAN, the best at each charge that the defect held. A relaxation stops, often at its first step in the second functional, once it is predicted to gain under 4 meV more in the first or 8 meV in the second, and that gain is counted. One that runs out of steps may have up to 50 meV left. The size correction (after Kumagai and Oba) uses a static permittivity taken as 10.2. In our DFT code's perturbation theory with r²SCAN a polar vibration is too near zero in frequency to fix the permittivity, and that vibration is taken as real and very soft.", "VASP then ran HSE06 on three of the defect's structures and on the perfect cell, with the atoms held. Those are the states that were stable in r²SCAN or might become so, with any other spin that lay lowest in PBEsol but that neither of the two could hold, and the hybrid hasn't tested any other charge. The valence-band top is the perfect cell's highest level, moved by r²SCAN's step from its k-point to the true top, and the gap of 3.7 eV is HSE06's by our DFT code. These values leave out spin–orbit coupling, which narrows the ground state's gap by 0.15 eV.", "As the Fermi level rises through the gap, the defect's charge seems to go from +1 to −1. (+1/−1) isn't settled: at a charge of 0, the study in r²SCAN, with self-interaction taken out, traps its electron, and the hybrid binds it less than that study does, and by under 0.6 eV if at all, on a structure from that study. Whatever that state's energy, the charges +1 and −1 cross 3.48 eV above the valence-band top and 0.25 eV below the conduction-band bottom, so the donor level is at least that deep. The charge of −1 may not be stable at all, since the state at a charge of 0 may lie lower.", "Counting from the valence-band top, the study from r²SCAN's energies, in the same gap, has (+1/0) at 2.96 eV; (0/−1) unsettled at 3.60 eV. That study's energy at a charge of 0 isn't plain r²SCAN's, whose self-interaction tends to spread a carrier. The trapped electron's energy is taken from its orbital, as calculated in the same structure without that carrier. Not all of that study's levels are settled.", "At a charge of +1, it has 6 F at 2.35 to 2.57 Å and 1 Ag at 2.65 Å, and one Ag atom has moved 1.3 Å away from it. At a charge of −1, it has 6 F at 2.33 to 2.66 Å, 1 Sb at 2.70 Å and 1 Ag at 2.82 Å, and one Ag atom has moved 0.9 Å towards it.", "With self-interaction taken out, the study in r²SCAN traps an electron 0.78 eV from the conduction-band bottom, at a charge of 0. Methods can differ by half an eV or more on such a carrier, even on one structure.", "These further numbers aren't settled. A state at a charge of 0 isn't counted, since a carrier is bound less than in r²SCAN with its self-interaction taken out. If it is counted, then by HSE06's own states, at +1, 0 and −1, the metastable (+1/0) lies 0.01 eV below the conduction-band bottom.", "HSE06 often makes so wide a gap too narrow, by a few tenths of an eV or, in the widest, by over 2 eV, so levels may lie further from one edge or both than is given, and one just inside the true gap may be missed.", "The remaining notes are on the crystal's structure and ground state.", "Learned potentials relaxed some other structures of this formula and put them higher, and DFT didn't calculate them, so one may still be lower.", "The ground state's band edges weren't searched for again with spin–orbit coupling, so its gap with that may be too wide."], "on_the_method": {"known_error": "This sort of defect wasn't checked systematically, but donors' levels deeper than 0.1 eV were 0.3 eV from measured ones on average, and anion vacancies' 0.5 eV."}}, "run_times": {"this_property": ["Our DFT code, r²SCAN single point (32 atoms, 5×5×5 k-mesh): 13 s on 16 vCPUs (Intel Xeon).", "Our DFT code, HSE06 single point (32 atoms, 3×3×3 k-mesh): 46 s on 16 vCPUs (Intel Xeon).", "Our DFT code, r²SCAN single point with band energies (32 atoms, 4×4×4 k-mesh, bands at 4 k-points): 21 s on 4 vCPUs (Intel Xeon).", "Our DFT code, r²SCAN DFPT Γ-point phonons, permittivity and Born charges with their ground state (32 atoms, 32 k-points, further k-points of its own for the field's response): 2.2 min on 16 vCPUs (AMD EPYC).", "pydefect, finite-size charge corrections, 15 runs: 1 to 3 s each on 4 vCPUs, summing to 31 s.", "Its runs, timed or not, include those on the perfect crystal, and the semilocal search for the defect's structures."]}}